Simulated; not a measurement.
{"formula": "Pd8Ga2Sn", "space_group": "C2/m", "property": "electric field gradients and quadrupole couplings", "method": {"name": "r²SCAN", "program": "our DFT code", "known_error": "In our tests on 74 crystals, 83 quadrupole couplings of various elements lay typically 10% from the measured ones, and within 25% four times in five, though small ones can be far off."}, "notes": ["The gradients are for atoms at rest. Vzz is the tensor's principal value of largest size. A coupling is the size of eQVzz/h, for the isotope's tabulated quadrupole moment Q (Stone, IAEA, INDC(NDS)-0833, 2021). A site's number counts its element's sites in the structure's order.", "Spin–orbit coupling is left out, which can move the gradients at and beside Sn. In our tests it moved some heavy elements' by next to nothing, and Bi's in Bi₂Se₃ by over half."], "caution": "Some of these results are doubtful; see the notes after them.", "values": {"sites": {"Pd1": {"Vzz_1e21_V_per_m2": 1.52, "asymmetry": 0.02, "isotope": "105Pd", "quadrupole_coupling_size_MHz": 24.3, "highest_NQR_line_MHz": 7.28}, "Pd2": {"Vzz_1e21_V_per_m2": -2.01, "asymmetry": 0.52, "isotope": "105Pd", "quadrupole_coupling_size_MHz": 32.1, "highest_NQR_line_MHz": 9.2}, "Pd3": {"Vzz_1e21_V_per_m2": -5.01, "asymmetry": 0.5, "isotope": "105Pd", "quadrupole_coupling_size_MHz": 79.9, "highest_NQR_line_MHz": 22.9}, "Pd4": {"Vzz_1e21_V_per_m2": 4.93, "asymmetry": 0.46, "isotope": "105Pd", "quadrupole_coupling_size_MHz": 78.7, "highest_NQR_line_MHz": 22.7}, "Ga": {"Vzz_1e21_V_per_m2": 4.11, "asymmetry": 0.57, "Vzz_axis": "at 87° to its shortest bond (to Pd)", "isotope": "69Ga", "quadrupole_coupling_size_MHz": 17.0, "highest_NQR_line_MHz": 8.94}, "Sn": {"Vzz_1e21_V_per_m2": -10.4, "asymmetry": 0.01}}}, "structure": {"cell": {"a": 14.013, "b": 4.062, "c": 6.293, "beta": 109.72}, "sites": [["Pd", "4i", 0.0999, 0, 0.4728], ["Pd", "4i", 0.1768, 0, 0.936], ["Pd", "4i", 0.3314, 0, 0.751], ["Pd", "4i", 0.4642, 0, 0.2589], ["Ga", "4i", 0.2948, 0, 0.3306], ["Sn", "2a", 0, 0, 0]], "relaxed_in": "r²SCAN", "starting_structure": "a calculated one from the Alexandria database"}, "ground_state": {"method": "r²SCAN", "program": "our DFT code", "energy_above_hull_meV_per_atom": 35, "magnetic_order": "none"}, "notes_on_the_results": {"notes": ["By Löwdin's projections, Ga's p orbital along the axis of Vzz holds 0.67 electrons, and the two across it 0.74 each on average. These counts move charge from anions to cations, so they compare only between sites with like neighbours, and to about 0.03 electron. In our tests an imbalance of under 0.2 electron followed the gradient poorly.", "The gradient at Pd1, Pd2, Pd3 and Pd4 is what is left of large parts that cancel. In our repeats of gradients over 0.3 × 10²¹ V/m² that passed our other checks, our DFT code's and VASP's sizes differed by over a quarter at 3 of 36 sites of Pd and 12 of 55 of Pt.", "At Pd1, Pd2, Pd3, Pd4 and Sn, a coarser mesh of k-points may change the gradient by up to a quarter, or by 0.04 × 10²¹ V/m² where it is small."]}, "run_times": {"this_property": ["Our DFT code, r²SCAN single point with electric field gradients, 2 runs (11 atoms): 18 s (560 k-points) and 42 s (1,250 k-points) on 16 vCPUs (Intel Xeon).", "Our DFT code, r²SCAN single point (11 atoms, 560 k-points): 22 s on 16 vCPUs (AMD EPYC).", "Together these used 22 vCPU-minutes."]}}